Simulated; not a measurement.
{"formula": "VOF2", "space_group": "Cc", "property": "magnetic ordering temperature, exchange couplings and magnons", "method": {"name": "r²SCAN+U (U = 1 eV on V) fit to collinear orders' energies, with a classical Monte Carlo", "program": "The DFT code and UppASD 6.0.2", "known_error": "On oxides and fluorides with a U it was mostly too low, and came within a quarter of the measured ordering temperature for 7 of 9 in our first test but only 1 of 11 in a second, where it gave 0.1 to 2 times the measured one, and it was far too high for a ferromagnetic iodide."}, "notes": ["The couplings are from the energies of collinear orders, with the relaxed crystal held. 30 runs were made, in cells of up to 32 atoms. The k-meshes have 24 to 96 points.", "The magnons are from linear spin-wave theory without anisotropy.", "The Curie–Weiss temperature is much rougher than an ordering temperature, and can have the wrong sign where couplings compete.", "A coupling's neighbours are the number of such pairs that an atom of its first site has, on average.", "With the same couplings, quantum spins S would have mean-field and Curie–Weiss temperatures (S + 1)/S times as large as these classical ones.", "With a U the couplings and magnons may still be too strong. Classical spins order too low, which can hide that in the temperature.", "The remaining notes are on the crystal's structure and ground state.", "In our tests on five chlorides and bromides, the gap in r²SCAN with a U was up to 1.5 eV too narrow. We have tested no fluoride, whose gap may be several eV too narrow.", "r²SCAN+U can choose the wrong magnetic order, or give one to a crystal that really has none.", "A U can give moments to a compound with one d electron that really has none, as it does the metal SrVO₃, and VO₂, whose ions really pair."], "structure": {"cell": {"a": 8.864, "b": 5.154, "c": 5.286, "beta": 123.59}, "sites": [["V", "4a", 0, 0.2402, 0], ["O", "4a", 0.2131, 0.1778, 0.2161], ["F", "4a", 0.0024, 0.4365, 0.6895], ["F", "4a", 0.4233, 0.4419, 0.732]], "relaxed_in": "r²SCAN+U (U = 1 eV on V)", "starting_structure": "a calculated one from the Materials Project"}, "values": {"neel_temperature_K": 14, "mean_field_temperature_K": 24, "curie_weiss_temperature_K": -18, "model_keeps_the_order": true, "magnon_bandwidth_meV": 14, "fastest_magnon_speed_km_per_s": 4.5, "slowest_magnon_speed_km_per_s": 1.5, "mean_spins_with_what_they_induce_μB": {"V": 1.0}, "chief_couplings": [{"pair": "V–V", "distance_Å": 3.62, "neighbours": 2, "spins": "opposed", "J_meV": -1.38}, {"pair": "V–V", "distance_Å": 3.7, "neighbours": 2, "spins": "parallel", "J_meV": 0.34}, {"pair": "V–V", "distance_Å": 3.76, "neighbours": 2, "spins": "opposed", "J_meV": -1.57}, {"pair": "V–V", "distance_Å": 5.13, "neighbours": 2, "spins": "opposed", "J_meV": 0.13}, {"pair": "V–V", "distance_Å": 5.13, "neighbours": 2, "spins": "opposed", "J_meV": 0.06}, {"pair": "V–V", "distance_Å": 5.15, "neighbours": 2, "spins": "parallel", "J_meV": 0.02}, {"pair": "V–V", "distance_Å": 5.29, "neighbours": 2, "spins": "parallel", "J_meV": -0.02}, {"pair": "V–V", "distance_Å": 5.32, "neighbours": 2, "spins": "opposed", "J_meV": 0.02}, {"pair": "V–V", "distance_Å": 5.32, "neighbours": 2, "spins": "opposed", "J_meV": 0.01}, {"pair": "V–V", "distance_Å": 6.29, "neighbours": 2, "spins": "parallel", "J_meV": 0.01}, {"pair": "V–V", "distance_Å": 6.43, "neighbours": 2, "spins": "parallel", "J_meV": -0.01}, {"pair": "V–V", "distance_Å": 7.39, "neighbours": 2, "spins": "parallel", "J_meV": 0.03}, {"pair": "V–V", "distance_Å": 7.39, "neighbours": 2, "spins": "parallel", "J_meV": 0.01}]}, "ground_state": {"method": "r²SCAN+U", "program": "dft", "energy_above_hull_meV_per_atom": 30, "magnetic_order": "antiferromagnetic"}, "notes_on_the_results": {"notes": ["They are fitted to E = −Σ J e·e over pairs of unit vectors, so a positive J favours parallel spins. There are 16 couplings, out to 7.4 Å, which take in those of longer bonds. Of the couplings, 3 are too small to tell from none, and taken as none. The fit misses the energies by 0.01 meV per spin, where those energies span 6.6 meV per spin.", "All of one atom's couplings add up to: V +6.22 meV. In such a sum each counts as positive where it favours this order. In the model, parallel spins lie 5.4 meV per spin above this order, with the structure held.", "In the model this order is stable against every small turn, so no spiral, canting or other order lies lower.", "The remaining notes are on the crystal's structure and ground state.", "The crystal lies 30 meV per atom above another structure of this formula, one from our own calculations in space group Cc too but with its atoms arranged differently."]}, "run_times": {"this_property": ["r²SCAN+U single point, 7 runs (spin-polarised): from 15 s (8 atoms, 96 k-points) to 34 s (16 atoms, 64 k-points) on 4 vCPUs (Intel Xeon), summing to 2.8 min.", "r²SCAN+U single point, 23 runs (spin-polarised): from 8 s (32 atoms, 24 k-points) to 49 s (32 atoms, 30 k-points) on 16 vCPUs (Intel Xeon), summing to 8.4 min.", "UppASD, classical Heisenberg Monte Carlo temperature scan with the model's ground state and spin waves (4 spins and 52 couplings per cell, supercells of some thousands of spins): 23 s on 16 vCPUs (Intel Xeon).", "Together these used 2.5 vCPU-hours."]}}